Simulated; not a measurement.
{"formula": "Mn3Se4", "space_group": "P-1", "property": "band gap", "method": {"name": "HSE06, without phonons or spin–orbit coupling", "program": "dft", "known_error": "In our tests HSE06 left no gap in two magnets that are measured to have one of about 1 eV or more."}, "notes": ["The calculation keeps the crystal's symmetry, so it could miss a gap that needs orbitals or charges to order, or atoms to pair.", "The remaining notes are on the crystal's structure and ground state.", "r²SCAN can give a metal moments that are too large, or that the real one lacks, and can choose the wrong order.", "r²SCAN's large moments on Mn made several metals' volumes over 5% too large in our tests."], "caution": "The crystal's structure or ground state is in some doubt; see the notes after the results.", "values": {"band_gap_eV": 0.0}, "structure": {"cell": {"a": 3.88, "b": 6.433, "c": 6.755, "alpha": 64.99, "beta": 76.11, "gamma": 84.29}, "sites": [["Mn", "1a", 0, 0, 0], ["Mn", "2i", 0.3147, 0.2932, 0.4634], ["Se", "2i", 0.1086, 0.4485, 0.7535], ["Se", "2i", 0.3885, 0.0325, 0.2634]], "relaxed_in": "r²SCAN", "starting_structure": "a calculated one from the Open Quantum Materials Database"}, "ground_state": {"method": "r²SCAN", "program": "dft", "energy_above_hull_meV_per_atom": 24, "band_gap_eV": 0.0, "magnetic_order": "antiferromagnetic", "kind_of_order_is_decided_in_this_method": false}, "notes_on_the_results": {"notes": ["The bands touch, cross or nearly do, so any gap is under 0.05 eV.", "The band edges aren't followed once the gap has closed, so how far the bands overlap or have crossed is unknown.", "The remaining notes are on the crystal's structure and ground state.", "The crystal's relaxation began in space group C2/m with 7 atoms in the primitive cell, and didn't keep that symmetry.", "The magnetic order is undecided, since the lowest states are too close to rank with confidence.", "Against the structure on which the magnetic orders were first compared, the lowest one's relaxation strains the crystal by up to 9.0% and shifts atoms by up to 0.18 Å.", "The ground state's bands, in r²SCAN, touch or overlap only slightly, and that functional can close a real gap."]}, "run_times": {"this_property": ["HSE06 single point with band energies, 3 runs (14 atoms, 64 k-points, spin-polarised): from 85 s (bands at 2 k-points) to 89 s (bands at 7 k-points) on 32 vCPUs, summing to 4.3 min.", "PBEsol+U single point, 2 runs (14 atoms, 12 k-points, spin-polarised): 9 to 12 s each on 4 vCPUs (AMD EPYC).", "PBEsol+U search for the lowest filling of the orbitals (14 atoms, 12 k-points, spin-polarised, light settings): 22 s on 4 vCPUs (AMD EPYC).", "Together these used 2.4 vCPU-hours."]}}